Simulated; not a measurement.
{"formula": "Sr8AgZn2", "space_group": "C2/m", "property": "Bader charges", "method": {"name": "r²SCAN, with Bader's analysis of the density", "program": "our DFT code", "known_error": "In our tests on over 100 crystals, our DFT code's and VASP's mean charges of an element differed by 0.01 e in the median, and by about 0.3 e at most, in perchlorates, where our DFT code's match a calculation with all the electrons."}, "notes": ["Sites are numbered by element in the order of the structure's list, and are given only where an element's atoms differ by 0.05 e or more.", "A Bader charge is not an oxidation state: in a salt it's usually smaller, and in an alloy it also counts how the atoms share the space.", "Our own script averages the atoms' charges, and gives any maximum of the density on a bond between two like atoms of a non-metal or metalloid to those atoms.", "Electrons between the atoms, as in an electride, count as an atom's unless the density has a maximum there."], "caution": "The crystal's structure or ground state is in some doubt; see the notes after the results.", "structure": {"cell": {"a": 20.833, "b": 5.603, "c": 7.895, "beta": 105.73}, "sites": [["Sr", "4i", 0.0914, 0, 0.4397], ["Sr", "4i", 0.168, 0, 0.9698], ["Sr", "4i", 0.2911, 0, 0.6707], ["Sr", "4i", 0.4629, 0, 0.2014], ["Ag", "2a", 0, 0, 0], ["Zn", "4i", 0.3129, 0, 0.279]], "relaxed_in": "r²SCAN", "starting_structure": "a calculated one from the Alexandria database"}, "values": {"mean_charges_e": {"Sr": 0.94, "Ag": -2.55, "Zn": -2.5}, "charges_of_unlike_sites_e": {"Sr1": 0.84, "Sr2": 1.09, "Sr3": 0.91, "Sr4": 0.93}, "mean_basin_volumes_Å3": {"Sr": 31.3, "Ag": 67.5, "Zn": 62.8}}, "ground_state": {"method": "r²SCAN", "program": "our DFT code", "energy_above_hull_meV_per_atom": 57, "magnetic_order": "antiferromagnetic"}, "notes_on_the_results": {"notes": ["The remaining notes are on the crystal's structure and ground state.", "Only some starts reach its moments, and DFT often gives such a metal moments that the real one lacks, so this one's may not be real."]}, "run_times": {"this_property": ["Our DFT code, r²SCAN single point with Bader charges (22 atoms, 120 k-points, spin-polarised): 6.2 min on 16 vCPUs (Intel Xeon)."]}}